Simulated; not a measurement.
{"formula": "CoCu", "space_group": "P3m1", "property": "relaxed structure and formation energy", "method": {"name": "r²SCAN", "program": "dft", "known_error": "On magnetic metals in our tests, it missed measured formation enthalpies by 0.08 eV per atom and volumes by 2% on average. Its competing phases and elements may have used any of our builds. Put on one zero, their energies agreed within 0.13 meV per atom in nine of ten, but about one magnetic run in fifty ended in another state."}, "notes": ["A learned potential took the relaxation's first steps, and DFT finished it. No distortion of lower symmetry was looked for, except any that an order of spins or orbitals brings, so the crystal may be unstable against one.", "The hull is built from a list of measured and predicted phases of these elements, in the same method. Most of those were relaxed by a learned potential and then loosely by DFT, which in a few left the potential's cell as it was.", "In our tests the cohesive energies of 22 transition metals missed by 0.4 eV per atom on average, and a compound carries its elements' errors in proportion.", "The states at the Fermi level are averaged over about 0.1 eV.", "A label such as Co1 counts that element's sites, in the structure's order.", "The formation energy is relative to ferromagnetic fcc Co (lower in r²SCAN than its usual form) and fcc Cu.", "Our list of phases has no other structure of this formula, so none was compared.", "r²SCAN puts the magnetic metals Cr, Fe and Co too low in energy beside many of their compounds, so one that has been made can seem unstable, most of all where that element is among its competing phases. In our tests, the formation energies of CoSb, Co₂P, Zr₂Co, HfCo₂, FeGe, FeSi and Cr₃Si lay about 0.1 to 0.2 eV per atom above measured ones, but those of Pt's alloys with Cr or Fe (CrPt₃, FePt, FePt₃ and Fe₃Pt) lay about as far below.", "r²SCAN can give a metal moments that are too large, or that the real one lacks, and can choose the wrong order."], "caution": "Some of these results are doubtful; see the notes after them.", "values": {"formation_energy_eV_per_atom": 0.041, "energy_above_hull_meV_per_atom": 41, "cohesive_energy_eV_per_atom": 4.27, "band_gap_eV": 0.0, "states_at_fermi_level_per_eV_per_atom": 0.51, "unenhanced_sommerfeld_coefficient_mJ_per_K2_per_mol_of_atoms": 1.19, "density_g_per_cm3": 9.15, "volume_Å3_per_atom": 11.11, "magnetic_order": "ferromagnetic", "kind_of_order_is_decided_in_this_method": false, "net_moment_μB_per_formula_unit": 1.81, "dimensions_of_bonding": 3, "is_polar": true, "nearest_neighbours_Å": {"Co–Co": 2.44, "Cu–Cu": 2.5}, "neighbours": {"Co1 and Co2": "9 Co at 2.44 to 2.50 Å and 3 Cu at 2.55 Å", "Co3 and Co4": "12 Co at 2.44 to 2.50 Å [cuboctahedron]", "Cu1 and Cu4": "12 Cu at 2.50 to 2.54 Å [cuboctahedron]", "Cu2 and Cu3": "9 Cu at 2.50 to 2.54 Å and 3 Co at 2.55 Å"}, "lowest_mixture_of_other_formulas": [{"formula": "Co", "share_of_atoms": 0.5}, {"formula": "Cu", "share_of_atoms": 0.5}], "energy_above_that_mixture_meV_per_atom": 41}, "structure": {"cell": {"a": 2.497, "c": 16.455}, "sites": [["Co", "1a", 0, 0, 0], ["Co", "1a", 0, 0, 0.3641], ["Co", "1b", "1/3", "2/3", 0.1199], ["Co", "1c", "2/3", "1/3", 0.2438], ["Cu", "1a", 0, 0, 0.7452], ["Cu", "1b", "1/3", "2/3", 0.4916], ["Cu", "1b", "1/3", "2/3", 0.872], ["Cu", "1c", "2/3", "1/3", 0.6183]], "relaxed_in": "r²SCAN", "before_relaxation": {"source": "a calculated one from the Open Quantum Materials Database", "space_group": "P3m1", "cell": {"a": 2.516, "c": 16.529}, "sites": [["Co", "1a", 0, 0, 0], ["Co", "1a", 0, 0, 0.3622], ["Co", "1b", "1/3", "2/3", 0.1187], ["Co", "1c", "2/3", "1/3", 0.2434], ["Cu", "1a", 0, 0, 0.7444], ["Cu", "1b", "1/3", "2/3", 0.4901], ["Cu", "1b", "1/3", "2/3", 0.8721], ["Cu", "1c", "2/3", "1/3", 0.6175]]}}, "notes_on_the_results": {"notes": ["The relaxed crystal is itself among the listed phases, one from OQMD.", "The magnetic order is undecided, since the lowest states are too close to rank with confidence."]}, "run_times": {"relaxation_and_ground_state": ["The learned potential PET-OMat, first guess at the structure, which DFT may not use (8 atoms): 8 s on 4 vCPUs (AMD EPYC).", "r²SCAN single point, 3 runs (8 atoms, spin-polarised): from 22 s (144 k-points) to 79 s (1,600 k-points) on 4 vCPUs (Intel Xeon), summing to 2.4 min.", "r²SCAN relaxation (8 atoms, 450 k-points, spin-polarised, 5 steps): 52 s on 4 vCPUs (Intel Xeon 6975P-C).", "r²SCAN single point, 12 runs (8 atoms): from 12 s (576 k-points, light settings) to 92 s (1,089 k-points, spin-polarised) on 4 vCPUs, summing to 6.4 min.", "r²SCAN single point, 27 runs (spin-polarised): from 18 s (16 atoms, 441 k-points, light settings) to 2.8 min (16 atoms, 512 k-points, light settings) on 16 vCPUs (AMD EPYC), summing to 27 min.", "r²SCAN relaxation, 4 runs (spin-polarised): from 15 s (8 atoms, 450 k-points, 6 steps) to 97 s (16 atoms, 224 k-points, 13 steps) on 16 vCPUs (AMD EPYC), summing to 3.1 min.", "r²SCAN single point with band energies (8 atoms, 1,600 k-points, bands at 273 k-points, spin-polarised): 3.7 min on 4 vCPUs (Intel Xeon Platinum 8375C).", "Together these used 9.1 vCPU-hours."]}}